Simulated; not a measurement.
{"formula": "Ta6MoFe", "space_group": "I4/mmm", "property": "orbital make-up of the electronic states", "method": {"name": "r²SCAN, with Löwdin's projections of the states", "program": "our DFT code", "known_error": "In our tests on 61 crystals, our DFT code and VASP agreed within 0.05 eV on a centre and 1 point on a share nine times in ten, but another choice of orbitals often changes a share by 10 to 60% of itself, and typically moves a centre by 0.1 eV, or by 0.3 for an early metal's d and 0.7 for a metal's p."}, "notes": ["Our DFT code projects the states on free atoms' orbitals, made orthogonal by Löwdin's method, and our own script averages over energy, so counts and shares are approximate.", "A shell's centre is the mean energy of the middle 80% of its filled states, over all its element's atoms, and its marks are the means around their 10% and 90% points. Its count includes its share of the bonds, so a formally empty shell has one too.", "Energies are from the Fermi level, and states are counted down to −12 eV, or −17 for Ta 5d and Mo 4d. A shell may have gaps between its marks, so its centre is a mean and needn't be a level. Weight in a distant band can pull a mark far out, and the centre too.", "Densities of states are of both spins, and are converged to about 5%, except beside narrow peaks and in dips. Those at the Fermi level are averaged over about 0.1 eV, so beside a steep edge they take in its tail.", "The rest of the states lies in shells that aren't named, such as most elements' outer s, or in no orbital, as between the atoms. Most metals' empty p shells aren't projected on, so their neighbours' counts and shares take in part of that weight.", "These states are calculated without spin–orbit coupling, which would split Ta 5d.", "The remaining notes are on the crystal's structure and ground state.", "r²SCAN puts the magnetic metals Cr, Fe and Co too low in energy beside many of their compounds, so one that has been made can seem unstable, most of all where that element is among its competing phases.", "r²SCAN can give a metal moments that are too large, or that the real one lacks, and can choose the wrong order."], "structure": {"cell": {"a": 4.509, "c": 13.221}, "sites": [["Ta", "4e", 0, 0, 0.2496], ["Ta", "8g", 0, 0.5, 0.1176], ["Mo", "2a", 0, 0, 0], ["Fe", "2b", 0, 0, 0.5]], "relaxed_in": "r²SCAN", "starting_structure": "a calculated one from the Alexandria database"}, "values": {"filled_shells": {"Ta 5d": {"electrons_per_atom": 4.0, "centre_eV": -2.02, "lower_mark_eV": -4.1, "upper_mark_eV": -0.5}, "Mo 4d": {"electrons_per_atom": 5.5, "centre_eV": -2.12, "lower_mark_eV": -4.1, "upper_mark_eV": -0.6}, "Fe 3d": {"electrons_per_atom": 6.8, "centre_eV": -1.88, "lower_mark_eV": -3.5, "upper_mark_eV": -0.6}}, "states_at_the_fermi_level_per_eV_per_atom": 0.68, "mean_states_per_eV_per_atom_in_ranges_from_the_fermi_level": {"−1.5 to 0 eV": 1.28, "−0.3 to 0 eV": 0.91, "0 to 0.3 eV": 0.59, "0 to 1.5 eV": 0.58}, "shares_at_the_fermi_level_percent": {"Ta 5d": 63, "Fe 3d": 11, "Mo 4d": 8, "the rest": 17}, "states_at_the_fermi_level_per_eV_per_atom_of_its_element": {"Ta 5d": 0.58, "Mo 4d": 0.46, "Fe 3d": 0.6}}, "ground_state": {"method": "r²SCAN", "program": "our DFT code", "energy_above_hull_meV_per_atom": 37, "magnetic_order": "antiferromagnetic"}, "notes_on_the_results": {"notes": ["Within 1.5 eV of the Fermi level the density of states, per eV and atom and averaged over about 0.1 eV, is highest (1.58) at −0.80 eV. It stays above half of that from −2.43 to −0.08 eV, which reaches beyond those 1.5 eV. Within 1.5 eV of the Fermi level it is lowest (0.33) at +1.30 eV."]}, "run_times": {"this_property": ["Our DFT code, r²SCAN single point with density of states (16 atoms, 6×6×6 k-mesh, 1,584-point k-mesh for the density of states, spin-polarised): 86 s on 16 vCPUs (AMD EPYC)."]}}